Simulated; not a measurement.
{"title": "Co-reactant's ligand exchange, on α-cristobalite SiO₂(101) with 4.9 single silanols per nm²: first SiHCl₃ binds at O–H and loses Cl as HCl; and in this step N₂H₄ replaces the grafted group's Cl with NHNH₂, releasing HCl", "sort": "co-reactant's ligand exchange", "process": "Steps of this sort occur in a co-reactant's half-cycle of atomic layer deposition. These molecules and this surface are one of many combinations that were calculated for comparison, and need not be a working process.", "equation": "O–SiHCl₂* + N₂H₄ → O–SiHCl(NHNH₂)* + HCl", "notation": "A star marks what is bound to the surface. The atoms before a grafted atom count the surface's hydrogens that its ligands have taken, and it may be bonded to more.", "surface": "α-cristobalite SiO₂(101) with 4.9 single silanols per nm², carrying the product of O–H* + SiHCl₃ → O–SiHCl₂* + HCl. Its Si atom is bonded to one O of the face's own", "molecules": ["SiHCl₃, trichlorosilane (TCS)", "N₂H₄, hydrazine", "HCl, hydrogen chloride"], "series": [{"series": "on several surfaces: first SiHCl₃ binds at X–H and loses Cl as HCl; and in this step N₂H₄ replaces the grafted group's Cl with NHNH₂, releasing HCl", "what_changes": "the surface", "here": "α-cristobalite SiO₂(101) with 4.9 single silanols per nm²"}, {"series": "on α-cristobalite SiO₂(101) with 4.9 single silanols per nm²: first SiHL₃ binds at O–H and loses L as HL; and in this step N₂H₄ replaces the grafted group's L with NHNH₂, releasing HL", "what_changes": "the ligand L", "here": "Cl"}, {"series": "on α-cristobalite SiO₂(101) with 4.9 single silanols per nm²: first a precursor of Si binds at O–H and loses Cl as HCl; and in this step N₂H₄ replaces the grafted group's Cl with NHNH₂, releasing HCl", "what_changes": "the rest of the precursor", "here": "SiHCl₃"}, {"series": "on α-cristobalite SiO₂(101) with 4.9 single silanols per nm²: first SiHCl₃ binds at O–H and loses Cl as HCl; and in this step HY replaces the grafted group's Cl with Y, releasing HCl", "what_changes": "the molecule HY", "here": "N₂H₄"}], "method": {"slab": "The slab was cut from the bulk crystal, with two sheets of tetrahedra. Its lowest layers are held at the bulk's places, and their cut bonds are capped with H. Its top was annealed with the learned potential PET-MAD-S 1.6, and r²SCAN+rVV10 then chose among several forms. The cell has r²SCAN+rVV10's own lattice constants. For this record DFT relaxed all but the 40 held atoms of the slab's 115 (Si₃₃H₁₆O₆₄Cl₂), in a periodic cell of 12.86 by 12.86 Å at 99° (1.63 nm²) that is 25 Å high. Any DFT that went into making the slab beforehand, as for its lattice constants, was done in our DFT code, another plane-wave PAW code.", "dft": "Plane-wave PAW DFT in VASP 6.6.1, with a cutoff of 500 eV, the Γ point alone, Gaussian smearing of 0.01 eV and a dipole correction. Each gas is one molecule in a box, at the same cutoff. The PAW datasets are VASP's Cl_h, H_GW, N_GW_new, O_GW_new and Si, whose projectors are applied in real space on slabs. Structures were converged on r²SCAN+rVV10's own forces, to 0.03 eV/Å unless a doubt says otherwise, by our optimiser, in which a learned potential only chooses the next point. Each energy is then a single point from a fresh start, with its total moment held at a whole number. Where a closed shell on a slab had orbitals that polarise easily, or a narrow gap, a start with opposed moments was tried too, and a triplet if that won, if the gap was narrow or, in r²SCAN+rVV10, if one atom had filled and empty levels close together. A molecule with a small gap was tried at other total moments. Other methods began from r²SCAN+rVV10's moments, and on a slab kept an open shell's total. The lowest state is given, and that search can miss a lower one. The values in HSE06-D3(BJ), rev-vdW-DF2 and RPBE are such single points on r²SCAN+rVV10's structures, and not those methods' own minima or saddles. RPBE has no dispersion term, so can put a state that dispersion binds, as it does a large adsorbed molecule, far too high. Short launches in RPBE start each run, seed its spins, and print the charges of r²SCAN+rVV10's orbitals, which they then hold still. Their energies and forces, of which VASP can warn, aren't used.", "search": "Paths were searched with the potential PET-MAD (PET-MAD-S 1.6, learned from r²SCAN without spin), with D3(BJ) added. From 6 choices of reacting atoms it relaxed 206 poses with the bonds half made, tried to climb from 34 of them to saddles, and drove the bonds from 20 other starts, and found 18 paths, repeats included. The choices were of these sorts: at the grafted Si, with the molecule's hydrogen going straight to the Cl; at the grafted Si, with the molecule's proton passed on by an OH bonded to one Si. A second learned potential made 184 further searches for saddles and relaxed 200 poses of the adsorbed gas. 6 of the lowest paths were then tried in DFT. Each saddle has a negative curvature in DFT, and was followed down on both sides. A lower path, or another reaction altogether, may exist. Any barrier between the gas and the path's start wasn't searched for in DFT.", "clusters": "A value “on a cluster” is the slab's in HSE06-D3(BJ), plus the named method's less HSE06-D3(BJ)'s on H10Cl2N2O2Si2, which is cut from each structure around the reacting atoms, with H on its 4 cut bonds. A gas is its own cluster. Those runs are PySCF's, all-electron and scalar-relativistic (X2C), with density fitting and no counterpoise correction. The functionals are in x2c-TZVPPall with added diffuse functions, and the VV10 and rVV10 terms are evaluated on densities that were converged without them. CCSD(T) is on restricted Hartree–Fock orbitals in x2c-TZVPPall, with a frozen core, and without the empty natural orbitals that MP2 and HSE06 hardly fill. MP2 adds those orbitals and the step to x2c-QZVPPall with diffuse functions, without extrapolating. Whatever the cluster leaves out, such as most of a molecule's binding by dispersion, stays the hybrid's. As a test of the cut, the change from r²SCAN+rVV10 to HSE06-D3(BJ) in the barrier differs by 0.01 eV between cluster and slab, or 1% of that value. In six other cases, ωB97M-V's values on a cluster lay a mean 0.07 eV (6%) from its values on the whole slab in our DFT code, mostly binding more, and 0.19 eV (25%) for one adsorption.", "zero_point_terms": "They are harmonic, from the vibrations of 14 atoms at and around the reacting bonds, with all the others held. Each is for r²SCAN+rVV10's own states, and needn't suit a method whose value is between others. DFT's are from central differences of 0.03 Å, which soften the turning of an X–H, so that a free H₂'s or HF's reads up to about 200i cm⁻¹. "}, "known_errors": ["This sort of step missed our check against measurements. Against 4 measured apparent activation energies, of silanes with silica's OH and of water with Al–CH₃, with zero-point terms added, r²SCAN+rVV10 was off by 0.27 eV on average (31% of their mean size), and too low in 2. On the same structures the error was 0.26 eV (30%) in HSE06-D3(BJ), 0.28 eV (33%) in rev-vdW-DF2, 0.48 eV (56%) in RPBE. Of 5 differences over 0.3 eV between those cases, r²SCAN+rVV10 had the right sign in 3, and was off by 0.45 eV (55%) on average. One reference was measured in supercritical CO₂, and one is our slope through two measured rates. No barrier of a metal precursor, or on a nitride, was checked. As a rough test of energies, one molecule's ligand exchanges in r²SCAN+rVV10 released this share of a whole cycle's measured heat, which includes the film's condensation: 72% for Al₂O₃. These checks, and any counts of repeated searches, are from calculations in our DFT code, another code. On our DFT code's structures for 81 cases, VASP's barriers and energies differed from that code's by a mean 0.016 eV in r²SCAN+rVV10 (1.4% of their mean size), by 0.009 eV or less in HSE06-D3(BJ) and RPBE (under 1%), and by 0.031 eV in rev-vdW-DF2 (3%). In the 38 quickest of 64 cases that were repeated whole, r²SCAN+rVV10's values differed by a median 0.013 eV (1%). But three of those searches ended with another path or site, and had values up to fourfold, or 1.5 eV, apart.", "In 97 random steps of this kind, searched with one potential, a second search with twice the tries found a path more than 0.1 eV lower, or one with no barrier, in 16, where barriers averaged 0.9 eV. Three slower ones hadn't ended, and neither search can find a mechanism that wasn't among its routes.", "In our DFT code, a finer k-mesh moved barriers and reaction energies by under 0.01 eV on average (under 1%), and by 0.17 eV at most.", "Energies are electronic ones, extrapolated to no smearing, with no zero-point, thermal or entropy terms and no spin–orbit coupling. They hold for this slab and coverage, and the slab's size wasn't varied for this case."], "doubts": ["Some of these results are doubtful; see the notes after them."], "reacting_bonds": {"site_and_mechanism": "at the grafted Si, with the molecule's proton passed on by an OH bonded to one Si", "bonds_to_form": ["Si112–N116", "H118–O98", "H102–Cl115"], "bonds_to_break": ["N116–H118", "O98–H102", "Si112–Cl115"]}, "outcome": "Two saddles were found on the path. The path's largest rise is from the adsorbed complex to the products apart.", "values": [{"quantity": "barrier", "definition": "The energy of saddle 1 less that of the adsorbed complex. It's the path's largest rise from a minimum to a later saddle. The path itself starts 0.42 eV above the latter, and no barrier between those two was calculated. In CCSD(T) on a cluster, HSE06-D3(BJ) and ωB97M-V on a cluster, another of the path's saddles or minima gives a larger value, which is the one given.", "eV": {"r²SCAN+rVV10": 0.72, "CCSD(T) on a cluster": 0.9, "HSE06-D3(BJ)": 0.77, "rev-vdW-DF2": 0.68, "RPBE": 0.65, "ωB97M-V on a cluster": 0.94}, "agreement": "The slab's 3 methods with dispersion span 0.09 eV, or 12% of r²SCAN+rVV10's value.", "zero_point_term_to_add_eV": {"r²SCAN+rVV10": -0.03}}, {"quantity": "saddle's energy from the gas", "definition": "The energy of saddle 1 less that of the reactants apart. It's negative where the saddle lies below the gas's level. In CCSD(T) on a cluster, HSE06-D3(BJ) and ωB97M-V on a cluster, another of the path's saddles or minima gives a larger value, which is the one given.", "eV": {"r²SCAN+rVV10": -0.28, "CCSD(T) on a cluster": 0.02, "HSE06-D3(BJ)": -0.17, "rev-vdW-DF2": -0.22, "RPBE": 0.51, "ωB97M-V on a cluster": 0.02}, "agreement": "The slab's 3 methods with dispersion agree on the sign, and span 0.11 eV, or 39% of r²SCAN+rVV10's value. RPBE, without dispersion, has the opposite sign to r²SCAN+rVV10.", "zero_point_term_to_add_eV": {"r²SCAN+rVV10": 0.09}}, {"quantity": "reverse barrier, out of an earlier well", "definition": "The energy of saddle 1 less that of intermediate 2. It's the largest such rise on the way back from the path's end. Intermediate 2 comes before the step's own change is complete, and from the path's end back to it the largest rise is only 0.06 eV in r²SCAN+rVV10.", "eV": {"r²SCAN+rVV10": 0.71, "CCSD(T) on a cluster": 0.76, "HSE06-D3(BJ)": 0.74, "rev-vdW-DF2": 0.69, "RPBE": 0.71, "ωB97M-V on a cluster": 0.71}, "agreement": "The slab's 3 methods with dispersion span 0.05 eV, or 7% of r²SCAN+rVV10's value.", "zero_point_term_to_add_eV": {"r²SCAN+rVV10": -0.02}}, {"quantity": "largest rise", "definition": "Each method's own largest rise from one state to a later one, between the reactants and the products, among the states that it calculated. In r²SCAN+rVV10 it's from the adsorbed complex to the products apart.", "eV": {"r²SCAN+rVV10": 1.27, "CCSD(T) on a cluster": 1.14, "HSE06-D3(BJ)": 1.23, "rev-vdW-DF2": 1.17, "RPBE": 0.65, "ωB97M-V on a cluster": 1.22}, "agreement": "The slab's 3 methods with dispersion span 0.10 eV, or 8% of r²SCAN+rVV10's value.", "zero_point_term_to_add_eV": {"r²SCAN+rVV10": -0.21}}, {"quantity": "adsorption energy", "definition": "The energy of the adsorbed complex less that of the reactants apart. It's negative where the gas binds. In that state Si112–N116 formed already, though none of the step's bonds has parted. Only places near the reacting sites were searched.", "eV": {"r²SCAN+rVV10": -1.01, "CCSD(T) on a cluster": -0.88, "HSE06-D3(BJ)": -0.94, "rev-vdW-DF2": -0.9, "RPBE": -0.14, "ωB97M-V on a cluster": -0.92}, "agreement": "The slab's 3 methods with dispersion agree on the sign, and span 0.11 eV, or 11% of r²SCAN+rVV10's value. RPBE, without dispersion, has the same sign as r²SCAN+rVV10.", "zero_point_term_to_add_eV": {"r²SCAN+rVV10": 0.12}}, {"quantity": "reaction energy", "definition": "The energy of the products apart less that of the reactants apart. It's negative where the step releases energy. The surface after was relaxed from this path's end, and may not be in its lowest form.", "eV": {"r²SCAN+rVV10": 0.26, "CCSD(T) on a cluster": 0.27, "HSE06-D3(BJ)": 0.29, "rev-vdW-DF2": 0.26, "RPBE": 0.41, "ωB97M-V on a cluster": 0.3}, "agreement": "The slab's 3 methods with dispersion agree on the sign, and span 0.03 eV, or 12% of r²SCAN+rVV10's value. RPBE, without dispersion, has the same sign as r²SCAN+rVV10.", "zero_point_term_to_add_eV": {"r²SCAN+rVV10": -0.09}}, {"quantity": "reaction energy to the lowest product found", "definition": "The same equation's energy, to the lowest product of a separate search over sites and conformers, which a learned potential proposed and DFT relaxed. No path to that product was calculated. This case's series take this value. Its route or site, before it relaxed: at the grafted Si, with the molecule's hydrogen going straight to the Cl. In it Si112 is bonded to H113, O105, N116 and Cl114; N116 is bonded to H119, N117 and Si112.", "eV": {"r²SCAN+rVV10": -0.11, "HSE06-D3(BJ)": -0.07, "rev-vdW-DF2": -0.12, "RPBE": 0.14}, "agreement": "The slab's 3 methods with dispersion agree on the sign, and span 0.05 eV, or 45% of r²SCAN+rVV10's value. RPBE, without dispersion, has the opposite sign to r²SCAN+rVV10."}, {"quantity": "reaction energy before anything leaves", "definition": "The energy of the path's end less that of the reactants apart.", "eV": {"r²SCAN+rVV10": -0.35, "CCSD(T) on a cluster": -0.2, "HSE06-D3(BJ)": -0.28, "rev-vdW-DF2": -0.32, "RPBE": 0.28, "ωB97M-V on a cluster": -0.18}, "agreement": "The slab's 3 methods with dispersion agree on the sign, and span 0.07 eV, or 20% of r²SCAN+rVV10's value. RPBE, without dispersion, has the opposite sign to r²SCAN+rVV10.", "zero_point_term_to_add_eV": {"r²SCAN+rVV10": -0.03}}, {"quantity": "desorption energy of what leaves", "definition": "The energy of the products apart less that of the path's end. It includes the surface's relaxation afterwards, and no barrier to it was searched for.", "eV": {"r²SCAN+rVV10": 0.61, "CCSD(T) on a cluster": 0.47, "HSE06-D3(BJ)": 0.57, "rev-vdW-DF2": 0.57, "RPBE": 0.12, "ωB97M-V on a cluster": 0.48}, "agreement": "The slab's 3 methods with dispersion agree on the sign, and span 0.04 eV, or 7% of r²SCAN+rVV10's value. RPBE, without dispersion, has the same sign as r²SCAN+rVV10.", "zero_point_term_to_add_eV": {"r²SCAN+rVV10": -0.05}}], "rate_constants": {"about": "log₁₀ of rates in s⁻¹ over one saddle at one site, by harmonic transition-state theory. Each takes its method's energies, and r²SCAN+rVV10's quantum vibrations of the atoms that the zero-point terms cover, with those under 50 cm⁻¹ raised to that. The spread is that of the methods with dispersion. It isn't the whole error, since tunnelling, other paths, anharmonic motion and the other atoms' entropy are left out. None is given where a barrier is too low for the theory, or from a molecule that the method binds by under 3kT. They haven't been checked against measurements, and aren't rates of growth or etching.", "tables": [{"of": "From the gas over saddle 1. It's for a free site and an ideal gas at 1 Torr, and holds while adsorbed molecules mostly desorb again. None is given where they would mostly fill the site. In CCSD(T) on a cluster and ωB97M-V on a cluster another saddle or minimum gives a larger rise, so there the step is probably slower. The products lie above this saddle, so the whole step can be far slower.", "rates": [{"celsius": 100, "log10_per_second": {"r²SCAN+rVV10": 3.1, "CCSD(T) on a cluster": 0.7, "HSE06-D3(BJ)": 1.8, "rev-vdW-DF2": 2.3, "RPBE": -7.6, "ωB97M-V on a cluster": 1.6}, "spread_in_decades": 2.4}, {"celsius": 200, "log10_per_second": {"r²SCAN+rVV10": 2.5, "CCSD(T) on a cluster": 0.6, "HSE06-D3(BJ)": 1.5, "rev-vdW-DF2": 1.8, "RPBE": -5.9, "ωB97M-V on a cluster": 1.3}, "spread_in_decades": 1.9}, {"celsius": 300, "log10_per_second": {"r²SCAN+rVV10": 2.1, "CCSD(T) on a cluster": 0.6, "HSE06-D3(BJ)": 1.3, "rev-vdW-DF2": 1.6, "RPBE": -4.8, "ωB97M-V on a cluster": 1.1}, "spread_in_decades": 1.5}, {"celsius": 400, "log10_per_second": {"r²SCAN+rVV10": 1.9, "CCSD(T) on a cluster": 0.5, "HSE06-D3(BJ)": 1.2, "rev-vdW-DF2": 1.4, "RPBE": -4.1, "ωB97M-V on a cluster": 1.0}, "spread_in_decades": 1.4}]}, {"of": "From the adsorbed complex over saddle 1. The molecule can desorb instead, so this doesn't rank gases by how readily they react. In CCSD(T) on a cluster and ωB97M-V on a cluster another saddle or minimum gives a larger rise, so there the step is probably slower. The products lie above this saddle, so the whole step can be far slower.", "rates": [{"celsius": 100, "log10_per_second": {"r²SCAN+rVV10": 3.2, "CCSD(T) on a cluster": 2.6, "HSE06-D3(BJ)": 2.9, "rev-vdW-DF2": 3.9, "RPBE": null, "ωB97M-V on a cluster": 2.9}, "spread_in_decades": 1.3}, {"celsius": 200, "log10_per_second": {"r²SCAN+rVV10": 5.2, "CCSD(T) on a cluster": 4.7, "HSE06-D3(BJ)": 4.9, "rev-vdW-DF2": 5.7, "RPBE": null, "ωB97M-V on a cluster": 5.0}, "spread_in_decades": 1.0}, {"celsius": 300, "log10_per_second": {"r²SCAN+rVV10": 6.5, "CCSD(T) on a cluster": 6.1, "HSE06-D3(BJ)": 6.3, "rev-vdW-DF2": 6.9, "RPBE": null, "ωB97M-V on a cluster": 6.3}, "spread_in_decades": 0.8}, {"celsius": 400, "log10_per_second": {"r²SCAN+rVV10": 7.4, "CCSD(T) on a cluster": 7.1, "HSE06-D3(BJ)": 7.2, "rev-vdW-DF2": 7.8, "RPBE": null, "ωB97M-V on a cluster": 7.2}, "spread_in_decades": 0.7}]}, {"of": "Backwards from intermediate 2 over saddle 1.", "rates": [{"celsius": 100, "log10_per_second": {"r²SCAN+rVV10": 3.4, "CCSD(T) on a cluster": 2.7, "HSE06-D3(BJ)": 2.9, "rev-vdW-DF2": 3.6, "RPBE": 3.4, "ωB97M-V on a cluster": 3.4}, "spread_in_decades": 0.9}, {"celsius": 200, "log10_per_second": {"r²SCAN+rVV10": 5.4, "CCSD(T) on a cluster": 4.9, "HSE06-D3(BJ)": 5.1, "rev-vdW-DF2": 5.6, "RPBE": 5.4, "ωB97M-V on a cluster": 5.4}, "spread_in_decades": 0.7}, {"celsius": 300, "log10_per_second": {"r²SCAN+rVV10": 6.8, "CCSD(T) on a cluster": 6.3, "HSE06-D3(BJ)": 6.4, "rev-vdW-DF2": 6.9, "RPBE": 6.7, "ωB97M-V on a cluster": 6.8}, "spread_in_decades": 0.6}, {"celsius": 400, "log10_per_second": {"r²SCAN+rVV10": 7.7, "CCSD(T) on a cluster": 7.3, "HSE06-D3(BJ)": 7.4, "rev-vdW-DF2": 7.8, "RPBE": 7.7, "ωB97M-V on a cluster": 7.7}, "spread_in_decades": 0.5}]}]}, "notes": ["Where two minima follow each other on the path, the saddle between them wasn't located. They can differ in conformation or in bonding.", "HSE06-D3(BJ)'s exact exchange is on VASP's coarser grid (PRECFOCK = Fast). "], "states": {"about": "All of these are r²SCAN+rVV10's, unless a key names another method. An atom's number is its place in the cell, and a bonded neighbour is any atom within about 1.3 times the sum of the covalent radii, which at a saddle can be a mere contact. Energies count from the surface before the step, with any arriving gas far away. An imaginary wavenumber is from DFT's curvature along a direction that the optimiser's model gave, so its size is roughly a lower limit. Stiff vibrations are the harmonic ones above 1300 cm⁻¹, of the atoms around the reacting bonds alone. A slab's gap and edges are those of the whole thin slab at its k-points, surface states and underside included, so they aren't the material's own. Where a molecule has no bound empty level, its LUMO is a state of its box. The dipole is the whole cell's, and is positive where its positive end is on top. Bader's charges are from VASP's smooth valence density, in basins that critic2 found, and in tests lay up to 0.23 e from those of our DFT code (about 6% of Si's, and 10% of H's). ", "in_order": [{"state": "the surface before the step", "is": "a minimum", "lengths_Å": {"H102–Cl115": 2.43, "O98–H102": 0.96, "Si112–Cl115": 2.04}, "stiff_vibrations_per_cm": [2312, 3756], "bonded_neighbours_Å": {"O98": "H102 0.96, Si74 1.63", "H102": "O98 0.96", "Si112": "H113 1.46, O105 1.60, Cl115 2.04, Cl114 2.05", "Cl115": "Si112 2.04"}, "bader_charges_e": {"O98": -1.48, "H102": 0.66, "Si112": 2.92, "Cl115": -0.74}, "gap_eV": {"r²SCAN+rVV10": 6.71, "HSE06-D3(BJ)": 7.79}, "band_edges_from_the_vacuum_eV": {"r²SCAN+rVV10": {"highest_filled": -8.08, "lowest_empty": -1.37}, "HSE06-D3(BJ)": {"highest_filled": -9.0, "lowest_empty": -1.21}}, "dipole_e_Å": 0.06}, {"state": "the arriving gas", "is": "a molecule of N₂H₄", "lengths_Å": {"N116–H118": 1.02}, "stiff_vibrations_per_cm": [1328, 1666, 1680, 3418, 3430, 3524, 3530], "bonded_neighbours_Å": {"N116": "H119 1.01, H118 1.02, N117 1.43", "H118": "N116 1.02"}, "bader_charges_e": {"N116": -0.81, "H118": 0.4}, "homo_lumo_gap_eV": {"r²SCAN+rVV10": 5.76, "HSE06-D3(BJ)": 6.31}}, {"state": "the adsorbed complex", "is": "a minimum off the path, the lowest that was found with the gas whole, which may lie at another site", "energy_eV": -1.01, "lengths_Å": {"N116–H118": 1.03, "N116–Si112": 2.0, "N117–Si112": 2.84}, "bonded_neighbours_Å": {"Si112": "H113 1.47, O105 1.62, N116 2.00, Cl115 2.09, Cl114 2.24", "N116": "H119 1.02, H118 1.03, N117 1.45, Si112 2.00", "N117": "H120 1.02, H121 1.02, N116 1.45", "H118": "N116 1.03"}, "bader_charges_e": {"Si112": 2.92, "N116": -1.01, "N117": -0.78, "H118": 0.49, "sum over the atoms from the gas": 0.05}, "gap_eV": {"r²SCAN+rVV10": 5.89, "HSE06-D3(BJ)": 6.92}, "dipole_e_Å": -0.03}, {"state": "the path's start", "is": "a minimum", "energy_eV": -0.59, "lengths_Å": {"Si112–N116": 2.02, "H118–O98": 3.63, "H102–Cl115": 2.28, "N116–H118": 1.02, "O98–H102": 0.97, "Si112–Cl115": 2.16}}, {"state": "saddle 1", "is": "a saddle", "energy_eV": -0.28, "lengths_Å": {"Si112–N116": 1.87, "H118–O98": 3.14, "H102–Cl115": 2.02, "N116–H118": 1.03, "O98–H102": 1.0, "Si112–Cl115": 2.83}, "angles_deg": {"H118–N116–Si112": 107, "Cl115–Si112–N116": 71, "N116–H118–O98": 65, "H102–O98–H118": 60, "O98–H102–Cl115": 153, "Si112–Cl115–H102": 71}, "bonded_neighbours_Å": {"O98": "H102 1.00, Si74 1.61", "H102": "O98 1.00", "Si112": "H113 1.45, O105 1.63, N116 1.87, Cl114 2.03", "Cl115": "none", "N116": "H119 1.03, H118 1.03, N117 1.45, Si112 1.87", "H118": "N116 1.03"}, "bader_charges_e": {"O98": -1.53, "H102": 0.68, "Si112": 2.9, "Cl115": -0.75, "N116": -1.16, "H118": 0.52}, "gap_eV": {"r²SCAN+rVV10": 4.82, "HSE06-D3(BJ)": 5.53}, "dipole_e_Å": -0.24}, {"state": "intermediate 1", "is": "a minimum", "energy_eV": -0.96, "lengths_Å": {"Si112–N116": 1.84, "H118–O98": 2.58, "H102–Cl115": 2.05, "N116–H118": 1.05, "O98–H102": 0.99, "Si112–Cl115": 4.57}}, {"state": "intermediate 2", "is": "a minimum", "energy_eV": -0.99, "lengths_Å": {"Si112–N116": 1.82, "H118–O98": 1.73, "H102–Cl115": 2.07, "N116–H118": 1.05, "O98–H102": 0.99, "Si112–Cl115": 5.2}, "bonded_neighbours_Å": {"O98": "H102 0.99, Si74 1.63", "H102": "O98 0.99", "Si112": "H113 1.46, O105 1.60, N116 1.82, Cl114 2.01", "Cl115": "none", "N116": "H119 1.04, H118 1.05, N117 1.46, Si112 1.82", "H118": "N116 1.05"}, "bader_charges_e": {"O98": -1.53, "H102": 0.7, "Si112": 2.96, "Cl115": -0.74, "N116": -1.2, "H118": 0.56}, "gap_eV": {"r²SCAN+rVV10": 5.74, "HSE06-D3(BJ)": 6.56}, "dipole_e_Å": 0.1}, {"state": "saddle 2", "is": "a saddle", "energy_eV": -0.29, "lengths_Å": {"Si112–N116": 1.75, "H118–O98": 1.11, "H102–Cl115": 1.51, "N116–H118": 1.42, "O98–H102": 1.26, "Si112–Cl115": 5.29}, "angles_deg": {"H118–N116–Si112": 108, "Cl115–Si112–N116": 30, "N116–H118–O98": 172, "H102–O98–H118": 103, "O98–H102–Cl115": 172, "Si112–Cl115–H102": 41}, "imaginary_wavenumber_per_cm": 515, "bonded_neighbours_Å": {"O98": "H118 1.11, Si74 1.64", "H102": "Cl115 1.51", "Si112": "H113 1.46, O105 1.61, N116 1.75, Cl114 2.04", "Cl115": "H102 1.51", "N116": "H119 1.02, N117 1.45, Si112 1.75", "H118": "O98 1.11"}, "bader_charges_e": {"O98": -1.45, "H102": 0.53, "Si112": 2.96, "Cl115": -0.62, "N116": -1.24, "H118": 0.63}, "gap_eV": {"r²SCAN+rVV10": 5.52, "HSE06-D3(BJ)": 6.47}, "dipole_e_Å": 0.03}, {"state": "the path's end", "is": "a minimum", "energy_eV": -0.35, "lengths_Å": {"Si112–N116": 1.73, "H118–O98": 1.01, "H102–Cl115": 1.35, "N116–H118": 1.69, "O98–H102": 1.59, "Si112–Cl115": 5.41}, "bonded_neighbours_Å": {"O98": "H118 1.01, Si74 1.63", "H102": "Cl115 1.35", "Si112": "H113 1.47, O105 1.61, N116 1.73, Cl114 2.05", "Cl115": "H102 1.35", "N116": "H119 1.02, N117 1.44, Si112 1.73", "H118": "O98 1.01"}, "bader_charges_e": {"O98": -1.5, "H102": 0.44, "Si112": 2.96, "Cl115": -0.47, "N116": -1.24, "H118": 0.68}, "gap_eV": {"r²SCAN+rVV10": 5.55, "HSE06-D3(BJ)": 6.49}, "dipole_e_Å": 0.13}, {"state": "the surface after the step", "is": "a minimum", "lengths_Å": {"Si112–N116": 1.72, "H118–O98": 0.99, "N116–H118": 1.78}, "stiff_vibrations_per_cm": [1319, 1402, 1666, 2301, 3206, 3411, 3459, 3508], "bonded_neighbours_Å": {"O98": "H118 0.99, Si74 1.60", "Si112": "H113 1.47, O105 1.61, N116 1.72, Cl114 2.06", "N116": "H119 1.02, N117 1.44, Si112 1.72", "H118": "O98 0.99"}, "bader_charges_e": {"O98": -1.53, "Si112": 2.96, "N116": -1.24, "H118": 0.69}, "gap_eV": {"r²SCAN+rVV10": 5.57, "HSE06-D3(BJ)": 6.47}, "band_edges_from_the_vacuum_eV": {"r²SCAN+rVV10": {"highest_filled": -6.81, "lowest_empty": -1.24}, "HSE06-D3(BJ)": {"highest_filled": -7.62, "lowest_empty": -1.14}}, "dipole_e_Å": 0.24}, {"state": "the leaving gas", "is": "a molecule of HCl", "lengths_Å": {"H102–Cl115": 1.28}, "stiff_vibrations_per_cm": [2974], "bonded_neighbours_Å": {"H102": "Cl115 1.28", "Cl115": "H102 1.28"}, "bader_charges_e": {"H102": 0.3, "Cl115": -0.3}, "homo_lumo_gap_eV": {"r²SCAN+rVV10": 7.8, "HSE06-D3(BJ)": 8.31}}]}, "structures": {"about": "Positions in Å of the reacting groups and the atoms that hold them, with the vacuum along +z. The slab is periodic in its plane, so two bonded atoms may be printed a cell apart. The minima and saddles are r²SCAN+rVV10's.", "the path's start": "Si74 1.21 10.60 12.36; O98 1.35 11.33 13.81; H102 1.60 10.80 14.58; O105 4.96 11.54 14.21; Si112 4.65 11.47 15.81; H113 5.41 10.23 16.11; Cl114 5.74 12.65 17.19; Cl115 2.80 10.59 16.50; N116 3.48 13.10 15.55; N117 4.21 14.24 15.06; H118 2.95 13.30 16.40; H119 2.81 12.86 14.82; H120 4.86 14.50 15.80; H121 3.55 15.00 14.91", "saddle 1": "Si74 1.17 10.63 12.35; O98 1.29 11.42 13.75; H102 1.10 11.06 14.67; O105 4.94 11.56 14.21; Si112 3.90 11.22 15.42; H113 3.32 9.94 15.08; Cl114 4.95 11.25 17.16; Cl115 1.38 10.97 16.66; N116 3.06 12.89 15.46; N117 3.98 14.00 15.36; H118 2.43 12.89 16.28; H119 2.43 12.94 14.65; H120 4.50 14.04 16.23; H121 3.40 14.84 15.29", "saddle 2": "Si74 1.13 10.60 12.41; O98 1.08 11.18 13.94; H102 0.02 11.46 14.56; O105 4.95 11.61 14.20; Si112 4.16 11.61 15.60; H113 3.81 10.26 16.05; Cl114 5.25 12.51 17.07; Cl115 -1.12 11.86 15.47; N116 2.69 12.53 15.34; N117 1.93 12.92 16.51; H118 1.85 11.76 14.49; H119 2.80 13.37 14.77; H120 2.47 12.73 17.35; H121 1.08 12.35 16.54", "the path's end": "Si74 1.14 10.59 12.41; O98 1.05 11.15 13.94; H102 -0.23 11.58 14.78; O105 4.97 11.60 14.20; Si112 4.22 11.66 15.62; H113 3.88 10.33 16.13; Cl114 5.42 12.56 17.03; Cl115 -1.18 11.96 15.66; N116 2.79 12.61 15.39; N117 2.07 13.10 16.53; H118 1.77 11.68 14.42; H119 2.87 13.38 14.72; H120 2.69 13.14 17.34; H121 1.31 12.46 16.73"}, "notes_on_the_results": {"doubts": ["The path's start lies 0.42 eV above the adsorbed complex. No path up to it was converged, so a higher saddle may lie there. Or a much easier way may start from that complex.", "Another proposed path, which might be lower, came to nothing in DFT. The path has a hump, beyond which no minimum was found."]}, "run_times": ["search for the lowest product with the learned potential PET-MAD and D3(BJ), 2 runs (117 to 121 atoms): 406 to 518 s each on 16 vCPUs (AMD EPYC, Intel Xeon).", "first guesses at the step's saddles with the learned potential PET-MAD and D3(BJ), 2 runs (117 to 121 atoms): 654 to 794 s each on 16 vCPUs (AMD EPYC).", "relaxations with a learned potential, and not DFT, 3 runs (115 to 121 atoms): 37 to 44 s each on one shared H100.", "checks of the proposed structures with the learned potential PET-MAD and D3(BJ), 3 runs (117 to 121 atoms): 31 to 255 s each on 8 vCPUs (AMD EPYC, Intel Xeon).", "search for the step's paths with the learned potential PET-MAD and D3(BJ) (121 atoms): 8,030 s on 16 vCPUs (AMD EPYC).", "searches for saddles and their ends with a learned potential, and not DFT, 3 runs (121 atoms): 47 to 241 s each on one shared H100.", "single points of a molecule or a capped cluster in HSE06-D3(BJ), ωB97M-V, r²SCAN+rVV10, in a triple-zeta basis, in PySCF, 9 runs (2 to 18 atoms): 7 to 158 s each on 8 vCPUs (AMD EPYC, Intel Xeon).", "CCSD(T) of a molecule or a capped cluster in a triple-zeta basis, with MP2 in a quadruple-zeta one, in PySCF, 3 runs (2 to 12 atoms): 6 to 144 s each on 8 vCPUs (Intel Xeon).", "CCSD(T) of a molecule or a capped cluster in a triple-zeta basis, with MP2 in a quadruple-zeta one, in PySCF, 6 runs (16 to 18 atoms): 199 to 658 s each on 16 vCPUs (AMD EPYC, Intel Xeon)."]}